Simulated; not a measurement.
{"formula": "GdOBr", "space_group": "P4/nmm", "property": "magnetic ground state among collinear orders", "method": {"name": "r²SCAN+rVV10", "program": "dft", "known_error": "On compounds whose moments are Gd's in our tests, it told rightly whether a magnet has a net moment or is an antiferromagnet in 74 of 88, and gave a net moment to 14 of the 68 antiferromagnets. Its competing phases and elements may have used one too. Put on one zero, their energies agreed within 0.13 meV per atom in nine of ten, but about one magnetic run in fifty ended in another state."}, "notes": ["The moments are spins alone, and a site's is that within a sphere whose radius is about 0.4 of its atom's shortest bond.", "The gap in r²SCAN+rVV10 is typically 20 to 30% too narrow, by our tests."], "caution": "Some of these results are doubtful; see the notes after them.", "structure": {"origin_choice": 2, "cell": {"a": 3.883, "c": 8.094}, "sites": [["Gd", "2c", 0.25, 0.25, 0.1434], ["O", "2a", 0.75, 0.25, 0], ["Br", "2c", 0.25, 0.25, 0.6596]], "relaxed_in": "r²SCAN+rVV10", "starting_structure": "a calculated one from the Materials Project"}, "values": {"magnetic_order": "antiferromagnetic", "kind_of_order_is_decided_in_this_method": true, "net_moment_μB_per_formula_unit": 0.0, "site_moments_μB": {"Gd": [6.85, -6.85]}, "list_of_orders": [{"order": "the ground state's order (spins opposed in all of the Gd–Gd pairs at 3.60 Å, none at 3.88 Å and all at 6.39 Å)", "energy_meV_per_magnetic_atom": -4.7}, {"order": "spins opposed in all of the Gd–Gd pairs at 3.60 Å, none at 3.88 Å and none at 6.39 Å", "energy_meV_per_magnetic_atom": -4.7}, {"order": "spins opposed in half of the Gd–Gd pairs at 3.60 Å, all at 3.88 Å and half at 6.39 Å", "energy_meV_per_magnetic_atom": -4.1}, {"order": "spins opposed in half of the Gd–Gd pairs at 3.60 Å, half at 3.88 Å and half at 6.39 Å", "energy_meV_per_magnetic_atom": -3.3}, {"order": "parallel spins", "energy_meV_per_magnetic_atom": 0}]}, "ground_state": {"method": "r²SCAN+rVV10", "program": "dft", "energy_above_hull_meV_per_atom": 0}, "notes_on_the_results": {"notes": ["By their coarse meshes of k-points, the list's energies can be several meV off.", "Spins are opposed in all of the Gd–Gd pairs at 3.60 Å and in none at 3.88 Å. The spins form alternating (001) layers, 2.3 to 5.8 Å apart.", "This is the lowest state found from six collinear starts. The list's distances and energies, per Gd, are from rougher runs with fewer k-points, on the structure relaxed from parallel spins. With the two compared states relaxed and with the full k-points, this state lies 4.7 meV per Gd below parallel spins. The list leaves out further states, from 0.0 up."]}}